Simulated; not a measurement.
{"formula": "ZrGeTe4", "space_group": "Cmc2_1", "property": "band gap under pressure", "method": {"name": "r²SCAN+rVV10, from cells of slightly less and more volume with the shape and atoms relaxed, at 0 K", "program": "dft", "known_error": "In our tests of r²SCAN on nine mostly stiff crystals without moments, the gap's dE/d ln V was on average 1.0 eV from the measured one and its dE/dP 7 meV per GPa, though a soft crystal's error per GPa can be many times that."}, "notes": ["Its molecules, chains or layers are only weakly bound to one another, so the modulus, and any slope per GPa, is rough.", "The slopes leave out spin–orbit coupling, which can change them."], "caution": "The crystal's structure or ground state is in some doubt; see the notes after the results.", "structure": {"cell": {"a": 4.007, "b": 16.194, "c": 11.078}, "sites": [["Zr", "4a", 0, 0.1529, 0], ["Ge", "4a", 0, 0.2716, 0.1911], ["Te", "4a", 0, 0.1208, 0.7264], ["Te", "4a", 0, 0.2217, 0.4233], ["Te", "4a", 0, 0.3994, 0.6859], ["Te", "4a", 0, 0.4815, 0.4698]], "relaxed_in": "r²SCAN+rVV10", "starting_structure": "a measured one from the Crystallography Open Database"}, "values": {"gap_slope_with_pressure_meV_per_GPa": -83.6, "gap_slope_with_log_volume_eV": 2.14, "least_direct_gap_slope_with_log_volume_eV": 2.66, "hydrostatic_bulk_modulus_GPa": 25.6}, "ground_state": {"method": "r²SCAN+rVV10", "program": "dft", "energy_above_hull_meV_per_atom": 0, "band_gap_eV": 0.46, "band_gap_with_spin_orbit_eV": 0.37, "magnetic_order": "none"}, "notes_on_the_results": {"notes": ["With 2% less and more volume (steps of 0.02 in ln V), and the shape and atoms relaxed, the pressure changes by +0.56 and −0.46 GPa, which is a bulk modulus of 25.6 GPa. Each 1% of volume changes a by 0.15%, b by 0.67% and c by 0.18%.", "The r²SCAN+rVV10 gap changes by −43 meV when squeezed and by +43 meV when stretched, so dE/d ln V is 2.14 eV and dE/dP is −83.6 meV per GPa.", "The least direct gap changes by −55 meV when squeezed and by +52 meV when stretched, so its dE/d ln V is 2.66 eV and its dE/dP is −104.1 meV per GPa.", "The remaining notes are on the crystal's structure and ground state.", "In r²SCAN+rVV10, a gap as narrow as this crystal's is often half the real one, or less."]}, "run_times": {"this_property": ["r²SCAN+rVV10 relaxation in a fixed cell, 6 runs (12 atoms, 120 k-points): from 13 s (1 step) to 40 s (5 steps) on 16 vCPUs (AMD EPYC), summing to 2.7 min.", "r²SCAN+rVV10 single point with band energies, 3 runs (12 atoms): from 16 s (80 k-points, bands at 54 k-points) to 18 s (81 k-points, bands at 55 k-points) on 16 vCPUs (AMD EPYC), summing to 51 s.", "Together these used 57 vCPU-minutes."]}}